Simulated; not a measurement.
{"material": "amorphous SiO₂/largely crystalline HfO₂ with an oxide layer of 50% Ac and 50% Hg", "family": "dipole layers between amorphous silica and largely crystalline hafnia", "design": {"dopant": "Hg", "codopant": "Ac", "share": 50}, "added_cations_1e14_per_cm2": {"Ac": 3.63, "Hg": 3.63}, "method": "Learned potentials made this structure. NEP89 quenched the two films, and PET-MAD relaxed them, and then, with every mass set to 25 u, melted the middle of the stack at 5000 K, held it at 3200 K for 4.5 ps, cooled it to 1400 K in 9 ps and then to 100 K, and relaxed it. r²SCAN at 500 eV (PAW, Γ point, dipole correction) then relaxed it for up to 12 steps, towards 0.12 eV/Å. Atoms tagged 0 stayed where the potentials put them, and those tagged 2 moved as one body. The undoped stacks' and crystalline oxides' values were calculated beforehand in the DFT code, with the same PAW files. A threshold shift is the vacuum step of a blank, which is the same stack with a layer of HfO₂, less this stack's.", "check_against_measurements": "This method missed its check: for six elements, differences between mean shifts were 0.32 V off, where 0.25 was allowed and predicting no change gives 0.44. That supports a large change's direction, and not its size. The other quantities are unchecked. No measured shift was compared for Ac. No measured shift was compared for Hg.", "limits": "There is no silicon channel, gate metal or fixed charge, and the layer was put at the interface by hand. The potentials have no explicit long-range electrostatics. PET-MAD's energies favour large dipoles more than r²SCAN's do, so it probably exaggerates differences between layers. The slab's free faces can set its gap. The melt's height is fixed by an assumed volume for each oxide, which the added thickness mostly repeats.", "note": "This is one small glass. Its step scatters from glass to glass by 0.6 to 1.2 V, depending on the layer, so only the mean of many is a prediction. A state's shares are as the DFT code divides it among the atoms, and another division would give other shares.", "zero_of_the_shifts": "The blank only adds HfO₂ to HfO₂, which should shift nothing, yet its vacuum step lies 0.26 ± 0.05 V from that of the stack with no layer, for an unknown cause. So the zero of these shifts is unsure by about that much, and those from the blank were mostly more negative than the measured ones.", "left_out_of_the_mean_because": "the gap was under 0.2 eV", "r2SCAN": {"vacuum_step_hafnia_less_silica_eV": -1.156, "slab_gap_eV": 0.027, "highest_filled_state_shares": {"Si": 0.0, "O": 0.95, "Hf": 0.04, "Ac": 0.01, "Hg": 0.0}, "lowest_empty_state_shares": {"Si": 0.0, "O": 0.84, "Hf": 0.02, "Ac": 0.11, "Hg": 0.02}, "threshold_shift_V": -0.46, "largest_force_left_eV_per_angstrom": 0.098, "dopants": {"Ac": {"effective_coordination_number": 5.69, "oxygen_bond_angstrom": 2.5, "share_of_its_oxygens_on_Si": 0.46, "share_of_its_oxygens_on_Hf": 0.54}, "Hg": {"effective_coordination_number": 1.82, "oxygen_bond_angstrom": 2.106, "share_of_its_oxygens_on_Si": 0.57, "share_of_its_oxygens_on_Hf": 0.43}}, "Si_O_Si_bridges": 43, "oxygens_on_one_Si": 10, "O_O_bonds": 0}, "structure_from_the_learned_potentials": {"cell_angstrom": [10.5, 10.5, 30.0], "elements": "Si O Si O O O O O O Si O O O O Si Si O Si O Si O O O O Si O Si Si O O Si O O Si Si Si O O O Si O Si O O O Si Si Si Si O O O O O O O O O O O Si Si O O Si O O Si O O O O Hf O O O O O O O O O O O Hf Hf Hf O Hf O O O O O Hf Hf O O Hf O Hf O O O Hf O O O O Hf Hf O O Hf O O O O Hf Hf O O Hf Hf O O Hf O O Hf O O O Hf Hf O O O Hf O Hf O Hf O Ac O O O Hg O Ac O Hg Ac O Ac Hg O O O Hg O", "tags": "111010101100101011100001100001100000100110101101111001101110001000011100111121222112111212221112212122221211222122212111211211122111122112212222111111111111111111", "positions_angstrom": [[4.761, 9.622, 11.532], [0.837, 3.819, 12.816], [2.248, 8.283, 12.938], [9.895, 1.526, 6.423], [5.796, 2.802, 14.128], [2.95, 8.216, 5.701], [3.704, 8.926, 12.534], [3.954, 6.67, 9.125], [7.941, 1.521, 14.846], [7.595, 0.075, 11.831], [7.539, 0.433, 5.654], [5.524, 9.154, 5.626], [1.806, 7.355, 11.69], [8.316, 4.594, 8.066], [8.134, 10.468, 15.381], [4.426, 3.384, 8.948], [3.006, 2.205, 12.886], [6.999, 5.244, 8.928], [10.179, 1.26, 10.497], [0.412, 2.685, 6.966], [1.203, 8.597, 7.612], [1.874, 0.763, 8.59], [1.94, 2.366, 6.549], [6.418, 6.816, 8.656], [10.318, 10.359, 13.48], [10.326, 4.081, 6.401], [7.068, 9.426, 6.096], [8.041, 10.284, 8.695], [0.317, 2.795, 8.594], [6.194, 9.876, 12.28], [1.564, 2.564, 13.653], [9.375, 7.399, 7.646], [2.1, 6.208, 7.195], [9.219, 7.242, 6.028], [4.06, 9.236, 6.355], [2.875, 1.327, 7.4], [1.823, 3.032, 15.148], [3.12, 4.274, 8.62], [8.546, 5.795, 5.703], [7.304, 2.513, 13.666], [7.831, 10.453, 16.987], [1.636, 7.568, 6.422], [6.939, 9.535, 14.858], [5.764, 4.244, 8.595], [7.538, 5.019, 10.412], [3.429, 1.998, 11.326], [8.265, 1.59, 6.531], [5.066, 7.8, 8.924], [0.644, 6.806, 10.738], [4.466, 3.008, 10.55], [7.652, 10.258, 10.239], [0.289, 7.352, 5.496], [3.415, 0.221, 6.356], [10.026, 5.939, 11.491], [5.184, 8.649, 10.294], [9.588, 9.929, 8.36], [7.431, 1.666, 12.204], [4.082, 0.524, 11.087], [8.981, 10.1, 12.534], [7.849, 1.303, 8.11], [10.303, 8.498, 8.409], [2.657, 5.803, 8.669], [1.389, 5.852, 9.663], [7.112, 9.356, 7.728], [8.732, 4.411, 6.522], [4.313, 8.902, 7.906], [8.168, 8.371, 5.494], [0.922, 1.629, 9.598], [1.038, 9.377, 13.114], [10.465, 8.06, 9.948], [4.19, 2.051, 8.046], [7.878, 3.098, 6.03], [4.432, 10.05, 18.978], [9.511, 3.492, 16.997], [2.53, 0.385, 18.876], [4.423, 9.408, 17.067], [0.774, 4.286, 24.505], [2.588, 6.057, 18.721], [4.276, 4.286, 24.505], [0.775, 9.535, 24.505], [9.527, 1.876, 22.496], [4.323, 0.758, 20.77], [3.693, 4.938, 16.766], [7.776, 9.534, 24.504], [7.841, 9.98, 19.308], [6.085, 7.185, 20.252], [6.342, 8.603, 16.596], [4.277, 9.534, 24.505], [2.437, 7.083, 20.417], [6.026, 9.852, 22.685], [6.024, 1.879, 22.496], [9.527, 9.851, 22.684], [0.945, 8.459, 20.295], [6.14, 0.77, 18.912], [4.271, 4.678, 19.017], [2.525, 8.384, 24.076], [4.272, 7.094, 24.443], [4.051, 8.408, 20.007], [9.527, 3.135, 24.078], [9.872, 6.163, 18.581], [4.276, 5.719, 22.975], [7.778, 4.285, 24.506], [7.778, 7.093, 24.446], [4.277, 1.845, 24.452], [9.47, 7.12, 20.351], [2.525, 4.604, 22.687], [5.717, 6.086, 18.689], [2.417, 7.403, 14.233], [9.527, 4.599, 22.683], [6.026, 3.134, 24.079], [9.527, 8.384, 24.076], [7.916, 2.987, 19.852], [0.776, 7.093, 24.449], [4.277, 0.472, 22.98], [2.52, 7.13, 22.491], [7.797, 0.697, 20.921], [0.777, 1.844, 24.451], [6.299, 8.727, 18.691], [9.892, 7.488, 17.148], [0.699, 9.947, 19.027], [2.528, 1.882, 22.497], [0.437, 1.357, 13.443], [9.606, 2.106, 20.434], [2.526, 3.136, 24.08], [0.726, 3.13, 20.011], [4.275, 5.965, 20.848], [2.555, 2.062, 20.271], [6.027, 4.602, 22.687], [6.027, 7.127, 22.493], [5.988, 2.241, 20.345], [9.571, 0.782, 18.886], [5.694, 3.342, 18.574], [9.667, 10.041, 14.965], [7.777, 0.469, 22.978], [0.775, 5.721, 22.975], [0.796, 0.685, 20.856], [4.264, 3.317, 20.686], [7.776, 1.843, 24.447], [0.777, 0.472, 22.978], [9.4, 8.704, 18.804], [7.778, 5.718, 22.976], [9.529, 7.127, 22.493], [6.026, 8.384, 24.075], [2.527, 9.856, 22.688], [1.042, 4.156, 17.596], [2.026, 2.287, 10.58], [1.041, 8.777, 17.372], [7.782, 5.992, 20.82], [7.959, 6.546, 12.042], [8.07, 7.576, 16.48], [3.026, 7.393, 16.499], [0.726, 5.995, 20.927], [6.392, 7.151, 13.869], [9.36, 3.481, 11.234], [7.788, 8.468, 20.651], [7.577, 2.672, 17.335], [4.637, 3.869, 15.408], [5.282, 7.265, 15.588], [0.598, 6.272, 16.028], [8.257, 3.753, 13.356], [0.641, 5.279, 14.265], [2.903, 3.097, 18.608]]}, "structure_after_r2SCAN": {"cell_angstrom": [10.5, 10.5, 30.0], "elements": "Si O Si O O O O O O Si O O O O Si Si O Si O Si O O O O Si O Si Si O O Si O O Si Si Si O O O Si O Si O O O Si Si Si Si O O O O O O O O O O O Si Si O O Si O O Si O O O O Hf O O O O O O O O O O O Hf Hf Hf O Hf O O O O O Hf Hf O O Hf O Hf O O O Hf O O O O Hf Hf O O Hf O O O O Hf Hf O O Hf Hf O O Hf O O Hf O O O Hf Hf O O O Hf O Hf O Hf O Ac O O O Hg O Ac O Hg Ac O Ac Hg O O O Hg O", "tags": "111010101100101011100001100001100000100110101101111001101110001000011100111121222112111212221112212122221211222122212111211211122111122112212222111111111111111111", "positions_angstrom": [[4.857, 9.649, 11.531], [0.999, 3.847, 12.836], [2.368, 8.314, 12.885], [9.895, 1.526, 6.423], [5.877, 2.763, 14.006], [2.95, 8.216, 5.701], [3.835, 8.98, 12.595], [3.954, 6.67, 9.125], [8.024, 1.539, 14.902], [7.707, 0.079, 11.831], [7.539, 0.433, 5.654], [5.524, 9.154, 5.626], [1.967, 7.506, 11.547], [8.316, 4.594, 8.066], [8.305, 10.489, 15.422], [4.426, 3.384, 8.948], [3.105, 2.175, 12.875], [7.004, 5.245, 8.929], [10.208, 1.259, 10.514], [0.412, 2.685, 6.966], [1.203, 8.597, 7.612], [1.874, 0.763, 8.59], [1.94, 2.366, 6.549], [6.415, 6.815, 8.647], [10.434, 10.382, 13.456], [10.326, 4.081, 6.401], [7.068, 9.426, 6.096], [8.041, 10.284, 8.695], [0.317, 2.795, 8.594], [6.285, 9.917, 12.29], [1.69, 2.566, 13.648], [9.375, 7.399, 7.646], [2.1, 6.208, 7.195], [9.219, 7.242, 6.028], [4.06, 9.236, 6.355], [2.875, 1.327, 7.4], [2.01, 3.002, 15.152], [3.12, 4.274, 8.62], [8.546, 5.795, 5.703], [7.432, 2.514, 13.663], [8.123, 10.475, 17.04], [1.636, 7.568, 6.422], [7.127, 9.506, 14.95], [5.764, 4.244, 8.595], [7.593, 5.068, 10.407], [3.478, 1.984, 11.304], [8.265, 1.59, 6.531], [5.069, 7.798, 8.926], [0.73, 6.872, 10.747], [4.493, 3.018, 10.547], [7.704, 10.239, 10.248], [0.289, 7.352, 5.496], [3.415, 0.221, 6.356], [10.178, 6.052, 11.64], [5.22, 8.647, 10.301], [9.588, 9.929, 8.36], [7.586, 1.666, 12.219], [4.147, 0.521, 11.045], [9.088, 10.08, 12.536], [7.849, 1.303, 8.11], [10.303, 8.498, 8.409], [2.657, 5.803, 8.669], [1.398, 5.86, 9.677], [7.112, 9.356, 7.728], [8.732, 4.411, 6.522], [4.313, 8.902, 7.906], [8.168, 8.371, 5.494], [0.937, 1.631, 9.597], [1.158, 9.395, 13.119], [10.454, 8.06, 9.949], [4.19, 2.051, 8.046], [7.878, 3.098, 6.03], [4.799, 10.0, 19.019], [9.917, 3.455, 16.963], [2.895, 0.365, 18.934], [4.733, 9.318, 17.139], [1.151, 4.276, 24.544], [2.952, 6.006, 18.756], [4.652, 4.276, 24.544], [1.152, 9.525, 24.545], [9.904, 1.866, 22.535], [4.685, 0.745, 20.814], [3.955, 4.87, 16.766], [8.152, 9.524, 24.544], [8.197, 9.955, 19.329], [6.447, 7.184, 20.298], [6.638, 8.477, 16.634], [4.654, 9.524, 24.544], [2.813, 7.062, 20.459], [6.403, 9.842, 22.725], [6.401, 1.868, 22.535], [9.904, 9.841, 22.724], [1.366, 8.456, 20.274], [6.493, 0.745, 18.966], [4.642, 4.728, 19.044], [2.902, 8.374, 24.115], [4.649, 7.084, 24.482], [4.443, 8.386, 20.099], [9.903, 3.125, 24.117], [10.232, 6.134, 18.637], [4.653, 5.709, 23.014], [8.155, 4.275, 24.545], [8.155, 7.083, 24.485], [4.654, 1.834, 24.491], [9.873, 7.1, 20.385], [2.902, 4.593, 22.726], [6.109, 6.064, 18.712], [2.51, 7.35, 14.137], [9.903, 4.589, 22.722], [6.403, 3.124, 24.118], [9.903, 8.373, 24.116], [8.226, 2.976, 19.91], [1.153, 7.083, 24.489], [4.654, 0.462, 23.019], [2.897, 7.12, 22.531], [8.185, 0.679, 20.945], [1.153, 1.834, 24.49], [6.648, 8.699, 18.745], [10.221, 7.453, 17.205], [1.052, 9.939, 19.018], [2.904, 1.872, 22.536], [0.54, 1.387, 13.427], [9.968, 2.081, 20.473], [2.903, 3.126, 24.119], [1.104, 3.074, 19.958], [4.656, 5.937, 20.868], [2.897, 2.003, 20.338], [6.404, 4.592, 22.726], [6.404, 7.117, 22.533], [6.311, 2.192, 20.413], [9.912, 0.786, 18.904], [5.934, 3.23, 18.515], [9.822, 10.089, 14.958], [8.154, 0.459, 23.017], [1.152, 5.711, 23.015], [1.146, 0.686, 20.887], [4.606, 3.307, 20.688], [8.153, 1.833, 24.487], [1.154, 0.462, 23.018], [9.768, 8.685, 18.868], [8.155, 5.708, 23.015], [9.906, 7.117, 22.533], [6.403, 8.374, 24.114], [2.904, 9.845, 22.727], [1.495, 4.051, 17.498], [2.058, 2.27, 10.584], [1.343, 8.795, 17.36], [8.159, 5.992, 20.843], [8.069, 6.721, 11.908], [8.401, 7.55, 16.559], [3.27, 7.391, 16.42], [1.106, 5.996, 20.966], [6.461, 7.201, 13.754], [9.471, 3.556, 11.262], [8.14, 8.464, 20.711], [7.921, 2.654, 17.422], [4.855, 3.793, 15.37], [5.573, 7.145, 15.643], [0.903, 6.212, 16.095], [8.368, 3.771, 13.411], [0.873, 5.349, 14.229], [3.308, 3.068, 18.619]]}, "run_times": ["melt and quench of 2 cells with the learned potential PET-MAD, 64 runs (162 atoms): 2,187 to 12,971 s each on 4 vCPUs (AMD EPYC, Intel Xeon).", "r²SCAN relaxation, 117 runs (162 atoms): 395 to 4,771 s each on 16 vCPUs (AMD EPYC, Intel Xeon).", "HSE06 single point (162 atoms): 1,364 s on 16 vCPUs (AMD EPYC)."]}